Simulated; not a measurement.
{"formula": "Bi2MgO4", "space_group": "C2/m", "property": "point defect", "of": {"defect": "interstitial Bi"}, "method": {"name": "HSE06 supercell at one k-point, with the atoms held where r²SCAN left them after a search in PBEsol, and corrected for its size", "program": "VASP 6.6.1, with our DFT code for the band gap and the permittivities, and pydefect 0.10.1 for the correction"}, "notes": ["Charges from +3 to −3 were calculated, in a supercell of 56 atoms whose images lie 9.5 Å apart. There, at one mean-value k-point, away from Γ, VASP relaxed 20 defect structures with PBEsol, and then, with r²SCAN, the best at each charge that the defect held. A relaxation stops, often at its first step in the second functional, once it is predicted to gain under 4 meV more in the first or 8 meV in the second, and that gain is counted. One that runs out of steps may have up to 50 meV left. The size correction (after Kumagai and Oba) uses a static permittivity of 8 to 42 by axis.", "Only its likeliest places were calculated, so a lower one may have been missed. Only the nearest neighbours are listed, so longer bonds may be left out.", "In such a compound of Bi, HSE06's gap may be too wide as well as too narrow, and the levels' depths err with it."], "caution": "Some of these results are doubtful; see the notes after them.", "values": {"host_band_gap_eV": 3.23, "stable_charges": null, "transition_levels": [{"charges": "+3/-1", "above_valence_band_eV": 2.55, "below_conduction_band_eV": 0.68}]}, "structure": {"cell": {"a": 10.306, "b": 3.365, "c": 6.701, "beta": 115.17}, "sites": [["Bi", "4i", 0.2051, 0, 0.2265], ["Mg", "2c", 0, 0, 0.5], ["O", "4i", 0.1679, 0, 0.8056], ["O", "4i", 0.3779, 0, 0.5502]], "relaxed_in": "r²SCAN", "starting_structure": "a calculated one from the Materials Project"}, "ground_state": {"method": "r²SCAN", "program": "our DFT code", "energy_above_hull_meV_per_atom": 49, "magnetic_order": "none"}, "notes_on_the_results": {"notes": ["VASP then ran HSE06 on seven of the defect's structures and on the perfect cell, with the atoms held. Those are the states that were stable in r²SCAN or might become so, and the hybrid hasn't tested any other charge. The valence-band top is the perfect cell's highest level, moved by r²SCAN's step from its k-point to the true top, and the gap of 3.2 eV is HSE06's by our DFT code. These values leave out spin–orbit coupling, which narrows the ground state's gap by 0.08 eV.", "The study in r²SCAN has these doubts. A separate search, for the crystal's doping limits, found this defect lower, with a formation energy at the valence-band top of −3.31 eV at a charge of +5. So which charges are stable isn't settled, nor is any level or energy that this undercuts. The hybrid ran only on its structures, so a level beside a charge of +5 isn't settled here either.", "As the Fermi level rises through the gap, the defect's charge seems to go from +3 to −1. (+3/−1) lies 2.55 eV above the valence-band top and 0.68 eV below the conduction-band bottom. It takes more than one electron at once (negative U), and there the charge +2 lies 0.49 eV higher, +1 lies 0.40 eV higher and 0 lies 0.26 eV higher.", "Counting from the valence-band top, the study from r²SCAN's energies, in the same gap, has (+3/−1) at 2.51 eV.", "At a charge of +3, it has 3 O at 2.10 to 2.17 Å. At a charge of −1, it has 4 O at 2.20 to 2.32 Å, and one Bi atom has moved 1.4 Å away from it.", "At a charge of −1 at least one starting structure didn't settle, or rearranged the whole cell, and is left out. The search stops at a charge of +3, though the defect has more electrons to lose. So a level may be missing where the Fermi level is low.", "The remaining notes are on the crystal's structure and ground state.", "The crystal's relaxation began in space group C2/m with 14 atoms in the primitive cell, and ended within 0.03 Å of a smaller cell in that group.", "Another structure of this formula, one built by analogy with a form of MgSb₂O₄, in space group P4_2/mbc, lies 39 meV per atom below the crystal.", "Without spin–orbit coupling, a wide gap in r²SCAN of an oxide of Bi is typically within about 10% of the measured edge of absorption."], "on_the_method": {"known_error": "This sort of defect wasn't checked systematically, but donors' levels deeper than 0.1 eV were 0.3 eV from measured ones on average, and anion vacancies' 0.5 eV."}}, "run_times": {"this_property": ["Our DFT code, r²SCAN single point, 2 runs (7 atoms): 7 s (108 k-points) and 19 s (450 k-points) on 4 vCPUs.", "Our DFT code, HSE06 single point with band energies (7 atoms, 108 k-points, bands at 3 k-points): 45 s on 16 vCPUs (Intel Xeon).", "Our DFT code, r²SCAN single point with band energies (7 atoms, 225 k-points, bands at 4 k-points): 9 s on 4 vCPUs (Intel Xeon Platinum 8488C).", "Our DFT code, r²SCAN DFPT Γ-point phonons, permittivity and Born charges with their ground state (7 atoms, 108 k-points, further k-points of its own for the field's response): 13 s on 16 vCPUs (AMD EPYC).", "pydefect, finite-size charge corrections, 33 runs: 2 to 4 s each on 4 vCPUs, summing to 77 s.", "Its runs, timed or not, include those on the perfect crystal, and the semilocal search for the defect's structures."]}}